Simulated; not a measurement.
{"material": "P4/mmm Ba₂Nb₅O₉(001) on P-6m2 TaN(10-10)", "family": "joints between two conductors", "design": {"substrate": "TaN P-6m2", "film": "Ba2Nb5O9", "fit": 1}, "method": "One abrupt interface between two stoichiometric slabs in vacuum, at 0 K, with the film strained to the substrate. Indices are on the axes of each space group's standard setting. Each crystal was relaxed beforehand in r²SCAN+rVV10 in VASP. The learned potential PET-MAD ranked its faces and endings, and with D3 chose the arrangement, and but for magnetic metals and some other magnets set the film's thinning and inner displacements and each slab's far face, which DFT holds as they are. r²SCAN+rVV10 in our DFT code (PAW, 480 eV, dipole correction) relaxed up to 6 Å on each side of the interface, and the same atoms of each slab alone, for up to three pairs of endings. The values are those of the pair with the highest work of separation less the cost of its two cuts, which is the potential's less what the bare slabs gain in DFT.", "check_against_measurements": {"summary": "The works were compared with published values for 30 pairs. The 6 pairs of solid elements, whose values rest on estimated surface energies, were 0.27 J/m² off (root mean square), but the 24 of a metal on a carbide, nitride or boride, mostly measured as liquid drops and then raised by 28% (the median by which the solid metals' calculated surface energies exceed their liquids' measured surface tensions), were 1.3 J/m² too high on average, and their differences hardly beat predicting none (1.15 against 1.26 J/m²). The work functions of 41 faces, nearly all of elements, were 0.31 eV off, and 0.11 eV too low on average. Works between other compounds, and the distance, are unchecked. About a fifth of the library was added after this comparison: most of its magnets, ordered alloys and semimetals, every crystal of over 24 atoms, and those with Pr, Nd or a noble gas.", "properties": {"work of separation": {"bar": "missed, with an error in a change of 1.18 J/m², against a bar of 0.45 and 1.44 for predicting no change", "least_change_taken_as_resolved": "1.45 J/m²"}, "contact potential": {"bar": "missed, with an error in a change of 0.41 eV, against a bar of 0.30 and 0.82 for predicting no change", "least_change_taken_as_resolved": "0.45 eV"}}}, "warnings": ["Nothing tests how far the two crystals would react in time, or whether this interface could be grown. Other faces, endings or oxygen contents can give very different values."], "substrate": {"formula": "TaN", "space_group": "P-6m2", "lattice_lengths_A": [2.931, 2.931, 2.881], "face": "(10-10)", "cells_in_the_ending": 1, "outer_planes_before_relaxing": "N, Ta at 0.8 Å, N at 2.5 Å", "on_the_relaxed_bare_face": "each element's outermost atom lies at a depth of 0.0 Å for N and 0.6 Å for Ta", "bare_work_function_eV": 5.43}, "film": {"formula": "Ba2Nb5O9", "space_group": "P4/mmm", "lattice_lengths_A": [4.168, 4.168, 12.203], "face": "(001)", "cells_in_the_ending": 1, "outer_planes_before_relaxing": "NbO₂, Nb₂O at 2.1 Å", "on_the_relaxed_bare_face": "each element's outermost atom lies at a depth of 0.0 Å for O, 0.1 Å for Nb and 6.1 Å for Ba", "note": "The lattice lengths are the unstrained crystal's, and the bare levels the strained film's.", "bare_work_function_eV": 2.92}, "fit": "1 cell of Ba₂Nb₅O₉(001) on 2 of TaN(10-10), with [010] along [1-213], in 16.9 Å² and 36 atoms; the film is strained by −0.6% and −2.3% in the plane and +1.1% along its normal", "values": {"work_of_separation_J_per_m2": 2.0, "shortest_distance_across_A": 2.2, "contact_potential_eV": -2.5}, "standard_errors": {}, "definitions": {"work_of_separation_J_per_m2": "The energy to part the interface into two relaxed slabs, with the film still strained.", "shortest_distance_across_A": "The shortest distance between an atom of the substrate and one of the film.", "contact_potential_eV": "The film's work function less the substrate's, on the bare faces that join."}, "search": ["the learned potential PET-MAD, with D3's dispersion, relaxed 32 placings of 2 pairs of endings, and has a work of separation of 1.92 J/m² for this one", "TaN ends, before relaxing and in one cell of its face, in N, Ta at 0.8 Å, N at 2.5 Å", "Ba₂Nb₅O₉ ends, before relaxing and in one cell of its face, in NbO₂, Nb₂O at 2.1 Å"], "other_endings": ["in the same DFT with Ba₂Nb₅O₉ ending in BaO, NbO₂ at 2.1 Å, which ranks 0.32 J/m² behind: contact potential −3.26 eV and work of separation 1.68 J/m², with a bare work function of 2.17 eV for Ba₂Nb₅O₉ and Ba–N nearest across (its joined cell's furthest atom, of N, moved 0.12 Å)"], "bonding": "shortest distance across 2.20 Å (Nb–N, the film's atom first); contacts within 1.17 times their covalent radii and 0.7 Å of both atoms' shortest: Nb–N 5.9 per nm² at 2.20 Å", "structure": {"cell_A": [[2.881, 2.93, 0.0], [-2.881, 2.93, 0.0], [0.0, 0.0, 38.4]], "symbols": "Ta N Ta N Ta N Ta N Ta N Ta N Ta N Ta N Ta N Ta N Ba O Nb O O O Ba O O Nb Nb Nb O Nb O O", "substrate_atoms": 20, "positions_from_the_learned_potential_A": [[0.0, 2.93, 7.52], [1.44, 1.47, 8.36], [0.0, 1.47, 10.04], [-1.44, 2.93, 10.89], [-0.0, 2.93, 12.58], [1.44, 1.47, 13.42], [-0.0, 1.47, 15.12], [-1.44, 2.93, 15.95], [0.0, 0.0, 17.69], [1.44, 1.47, 18.39], [0.0, 0.0, 7.52], [-1.44, 1.47, 8.36], [0.0, 4.4, 10.04], [1.44, 2.93, 10.89], [-0.0, 5.86, 12.58], [-1.44, 1.47, 13.42], [0.0, 4.4, 15.12], [1.44, 2.93, 15.95], [0.0, 2.93, 17.69], [1.44, 4.4, 18.31], [-1.43, 1.48, 30.78], [1.44, 1.46, 30.88], [1.44, 1.47, 28.88], [0.0, 2.94, 28.9], [0.0, 0.0, 28.9], [1.44, 1.47, 26.89], [-1.44, 1.47, 26.75], [0.0, 2.94, 24.83], [0.0, 0.01, 24.83], [1.44, 1.47, 24.7], [0.01, 2.93, 22.68], [0.0, 0.01, 22.68], [-1.44, 1.47, 22.71], [1.44, 1.47, 20.59], [-0.0, 2.93, 20.6], [0.0, 0.0, 20.6]], "relaxed_positions_A": [[0.0, 2.93, 7.52], [1.44, 1.47, 8.36], [0.0, 1.47, 10.04], [-1.44, 2.93, 10.89], [0.0, 2.93, 12.58], [1.44, 1.47, 13.42], [-0.0, 1.47, 15.12], [-1.44, 2.94, 15.96], [0.0, 0.0, 17.69], [1.44, 1.47, 18.35], [0.0, 0.0, 7.52], [-1.44, 1.47, 8.36], [0.0, 4.4, 10.04], [1.44, 2.93, 10.89], [0.0, 5.86, 12.58], [-1.44, 1.47, 13.42], [0.0, 4.4, 15.12], [1.44, 2.92, 15.96], [0.0, 2.93, 17.69], [1.44, 4.4, 18.29], [-1.43, 1.47, 30.69], [1.43, 1.46, 30.79], [1.44, 1.47, 28.79], [-0.0, 2.93, 28.81], [-0.0, -0.0, 28.81], [1.44, 1.46, 26.8], [-1.44, 1.47, 26.66], [0.0, 2.93, 24.74], [-0.0, -0.0, 24.74], [1.44, 1.47, 24.63], [0.0, 2.93, 22.59], [0.0, 0.0, 22.59], [-1.44, 1.47, 22.66], [1.44, 1.47, 20.55], [0.0, 2.93, 20.52], [-0.0, 0.0, 20.52]], "largest_force_eV_per_A": 0.013}, "run_times": ["structure search with the learned potential PET-MAD and D3 (36 atoms): 80 s on 16 vCPUs (Intel Xeon).", "r²SCAN+rVV10 relaxation of a slab in our DFT code, 3 runs (16 to 36 atoms): 82 to 750 s each on 16 vCPUs (Intel Xeon).", "r²SCAN+rVV10 single point of a slab in our DFT code, 3 runs (16 to 36 atoms): 40 to 170 s each on 16 vCPUs (Intel Xeon).", "r²SCAN+rVV10 relaxation of a slab in our DFT code, 2 runs (20 to 36 atoms): 21 to 140 s each on 16 vCPUs (AMD EPYC, Intel Xeon).", "r²SCAN+rVV10 single point of a slab in our DFT code, 2 runs (20 to 36 atoms): 16 to 63 s each on 16 vCPUs (AMD EPYC, Intel Xeon)."]}